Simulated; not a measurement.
{"formula": "Hg2CdF6", "space_group": "P4_2/mnm", "property": "effective masses", "method": {"name": "r²SCAN without spin–orbit coupling or phonons, as the bare bands' conductivity masses, averaged over each edge's carriers at 300 K", "program": "The DFT code and BoltzTraP2 26.3.1"}, "notes": ["A carrier's mass is the harmonic mean over directions.", "The distance to the next band is the least at one k-point, among the states within 0.1 eV of the edge.", "Spin–orbit coupling on its heavy atoms can change the masses markedly.", "The remaining notes are on the crystal's structure and ground state.", "The gap of a halide in r²SCAN is typically 25 to 35% too narrow, by our tests.", "With spin–orbit coupling a gap in r²SCAN is usually too narrow, so it needn't be nearer the real one than the gap without."], "caution": "Some of these results are doubtful; see the notes after them.", "values": {"electron_mass_mₑ": 0.41, "electron_masses_by_direction_mₑ": {"in the ab plane": 0.42, "along c": 0.39}, "electron_density_of_states_mass_mₑ": 0.4, "effective_density_of_conduction_states_at_300_K_per_cm3": 6.4e+18, "conduction_bottom_at": "Γ", "distance_to_the_next_conduction_band_eV": 1.51, "hole_mass_mₑ": 2.4, "hole_masses_by_direction_mₑ": {"in the ab plane": 2.4, "along c": 2.5}, "hole_density_of_states_mass_mₑ": 2.3, "effective_density_of_valence_states_at_300_K_per_cm3": 8.9e+19, "valence_top_at": "Γ", "distance_to_the_next_valence_band_eV": 0.13}, "structure": {"cell": {"a": 5.158, "c": 10.941}, "sites": [["Hg", "4e", 0, 0, 0.3334], ["Cd", "2a", 0, 0, 0], ["F", "4f", 0.3024, 0.3024, 0], ["F", "8j", 0.3097, 0.3097, 0.3385]], "relaxed_in": "r²SCAN", "starting_structure": "a calculated one from the Alexandria database"}, "ground_state": {"method": "r²SCAN", "program": "dft", "energy_above_hull_meV_per_atom": 54, "magnetic_order": "none"}, "notes_on_the_results": {"notes": ["The gap of these bands, 1.55 eV, is well under HSE06's with spin–orbit coupling, 2.74, so their edges may be other states than the real ones, or have other shapes."], "on_the_method": {"known_error": "These bands' gap is far from HSE06's, which our tests don't cover, and a light band's mass can then be off by a factor of two or more."}}, "run_times": {"this_property": ["r²SCAN single point with band energies (18 atoms, 75 k-points, bands at 30 k-points): 29 s on 4 vCPUs (Intel Xeon).", "r²SCAN single point with band energies, 5 runs (18 atoms, 75 k-points): from 12 s (bands at 63 k-points) to 75 s (bands at 320 k-points) on 16 vCPUs (Intel Xeon), summing to 2.9 min.", "BoltzTraP2, band interpolation and Boltzmann transport (18 atoms, 5 bands, 461 irreducible k-points): 11 s on 4 vCPUs (AMD EPYC).", "Together these used 49 vCPU-minutes."]}}